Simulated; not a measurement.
{"series": "X–H + HCl → X–Cl + H₂ (X is the site's own atom), at the dangling bond that H113 leaves in a stack of SiO₂ on Si(001) (model 3), and in stacks of the same bonding, by the channel's share of Ge", "what_changes": "the channel's share of Ge", "about": "These values are gathered from the members' own records, and the series may have further members that aren't given here. A pair of members is compared in the methods that have both. The methods disagree on it if two put it in opposite orders, each by more than any stated margin, and it's otherwise too close to tell if one is within that margin. Signs are counted likewise. A percentage is null where the mean size is within the margin. Agreement between methods doesn't show that they're right.", "quantities": [{"quantity": "the barrier from the start, in eV", "methods_and_checks": [{"for": ["0%: a dangling bond on Si, backed by three O, with Si"], "about": "Plane-wave PAW DFT, with waves that fade out about a cutoff of 510 eV and end at 561, the one k-point (¼, ¼, ¼) and 0.01 eV of Gaussian smearing. A learned potential proposed each route, and r²SCAN and HSE06 each relaxed its ends and its elastic band, unless a member's note says otherwise. The other hybrids are single points on HSE06's path, and the other functionals on r²SCAN's. Each member has its own lowest route, so the partner atoms can differ, as well as what the series changes. A route has a start and an end. Each is this route's own local minimum, with the reactants or the products side by side, and their lowest form can lie well under it. A site alone was relaxed once from the clean stack's structure, with no search for lower forms. Against 10 measured activation energies of H₂'s reaction with dangling bonds and of the H's loss, with zero-point terms, HSE06 was 0.35 eV off on average (16% of their size). That missed our marks, but beat predicting no change between like cases. The others' mean misses were: HISS 0.36 eV (17%), r²SCAN 0.39 eV (18%). At the Si and Ge of a channel, its barriers counted from H₂ in the gas were on average 0.33 eV too low (21%), and its energies to free an H atom 0.48 eV too high (18%). Some of the measured barriers count from H₂ dissolved in the oxide, which could move that first error by 0.1 eV (6%) either way. Those are all in Si, SiGe, SiC or SiO₂, and no other material's, passivant's or step's energy was checked. On SiO₂ on Si(001) (model 3): The disorder of so small a cell leaves a built-in field of about 0.5 V/nm in the film, in HSE06, which shifts its levels with depth."}, {"for": ["25%: a dangling bond on Si, backed by three O, with Si₀.₇₅Ge₀.₂₅"], "about": "Plane-wave PAW DFT, with waves that fade out about a cutoff of 510 eV and end at 561, the one k-point (¼, ¼, ¼) and 0.01 eV of Gaussian smearing. A learned potential proposed each route, and r²SCAN and HSE06 each relaxed its ends and its elastic band, unless a member's note says otherwise. The other hybrids are single points on HSE06's path, and the other functionals on r²SCAN's. Each member has its own lowest route, so the partner atoms can differ, as well as what the series changes. A route has a start and an end. Each is this route's own local minimum, with the reactants or the products side by side, and their lowest form can lie well under it. A site alone was relaxed once from the clean stack's structure, with no search for lower forms. Against 10 measured activation energies of H₂'s reaction with dangling bonds and of the H's loss, with zero-point terms, HSE06 was 0.35 eV off on average (16% of their size). That missed our marks, but beat predicting no change between like cases. The others' mean misses were: HISS 0.36 eV (17%), r²SCAN 0.39 eV (18%). At the Si and Ge of a channel, its barriers counted from H₂ in the gas were on average 0.33 eV too low (21%), and its energies to free an H atom 0.48 eV too high (18%). Some of the measured barriers count from H₂ dissolved in the oxide, which could move that first error by 0.1 eV (6%) either way. Those are all in Si, SiGe, SiC or SiO₂, and no other material's, passivant's or step's energy was checked. On SiO₂ on strained Si₀.₇₅Ge₀.₂₅(001): The disorder of so small a cell leaves a built-in field of about 0.5 V/nm in the film, in HSE06, which shifts its levels with depth. The alloy's order has two planes of pure Si and two of half Ge in turn, which a trend with depth will follow. The three planes beside interface 2 have no Ge."}, {"for": ["50%: a dangling bond on Si, backed by three O, with Si₀.₅Ge₀.₅"], "about": "Plane-wave PAW DFT, with waves that fade out about a cutoff of 510 eV and end at 561, the one k-point (¼, ¼, ¼) and 0.01 eV of Gaussian smearing. A learned potential proposed each route, and r²SCAN and HSE06 each relaxed its ends and its elastic band, unless a member's note says otherwise. The other hybrids are single points on HSE06's path, and the other functionals on r²SCAN's. Each member has its own lowest route, so the partner atoms can differ, as well as what the series changes. A route has a start and an end. Each is this route's own local minimum, with the reactants or the products side by side, and their lowest form can lie well under it. A site alone was relaxed once from the clean stack's structure, with no search for lower forms. Against 10 measured activation energies of H₂'s reaction with dangling bonds and of the H's loss, with zero-point terms, HSE06 was 0.35 eV off on average (16% of their size). That missed our marks, but beat predicting no change between like cases. The others' mean misses were: HISS 0.36 eV (17%), r²SCAN 0.39 eV (18%). At the Si and Ge of a channel, its barriers counted from H₂ in the gas were on average 0.33 eV too low (21%), and its energies to free an H atom 0.48 eV too high (18%). Some of the measured barriers count from H₂ dissolved in the oxide, which could move that first error by 0.1 eV (6%) either way. Those are all in Si, SiGe, SiC or SiO₂, and no other material's, passivant's or step's energy was checked. On SiO₂ on strained Si₀.₅Ge₀.₅(001): The disorder of so small a cell leaves a built-in field of about 0.5 V/nm in the film, in HSE06, which shifts its levels with depth."}], "members": [{"member": "0%: a dangling bond on Si, backed by three O, with Si", "HSE06": 1.67, "HISS": 1.85, "r²SCAN": 1.58, "r²SCAN+rVV10": 1.57, "RPBE": 1.48}, {"member": "25%: a dangling bond on Si, backed by three O, with Si₀.₇₅Ge₀.₂₅", "HSE06": 1.66, "HISS": 1.85, "r²SCAN": 1.57, "r²SCAN+rVV10": 1.56, "RPBE": 1.46}, {"member": "50%: a dangling bond on Si, backed by three O, with Si₀.₅Ge₀.₅", "note": "In r²SCAN another route's end, with the products placed otherwise, lies 0.11 eV under this one's, so the barrier from there is that much higher.", "HSE06": 1.66, "HISS": 1.85, "r²SCAN": 1.57, "r²SCAN+rVV10": 1.57, "RPBE": 1.46}], "agreement": {"margin": 0.05, "all methods": {"on_each_member's_sign": {"agree": 3, "disagree": 0}, "on_each_pair's_order": {"agree": 0, "disagree": 0, "too_close_to_tell": 3}}, "HISS against HSE06": {"on_each_member's_sign": {"agree": 3, "disagree": 0}, "on_each_pair's_order": {"agree": 0, "disagree": 0, "too_close_to_tell": 3}, "mean_difference": 0.187, "mean_absolute_difference_as_percent_of_the_mean_size": 11.2, "mean_absolute_difference_in_changes_between_members_as_percent_of_their_mean_size": null}, "r²SCAN against HSE06": {"on_each_member's_sign": {"agree": 3, "disagree": 0}, "on_each_pair's_order": {"agree": 0, "disagree": 0, "too_close_to_tell": 3}, "mean_difference": -0.09, "mean_absolute_difference_as_percent_of_the_mean_size": 5.4, "mean_absolute_difference_in_changes_between_members_as_percent_of_their_mean_size": null}, "r²SCAN+rVV10 against HSE06": {"on_each_member's_sign": {"agree": 3, "disagree": 0}, "on_each_pair's_order": {"agree": 0, "disagree": 0, "too_close_to_tell": 3}, "mean_difference": -0.0967, "mean_absolute_difference_as_percent_of_the_mean_size": 5.8, "mean_absolute_difference_in_changes_between_members_as_percent_of_their_mean_size": null}, "RPBE against HSE06": {"on_each_member's_sign": {"agree": 3, "disagree": 0}, "on_each_pair's_order": {"agree": 0, "disagree": 0, "too_close_to_tell": 3}, "mean_difference": -0.197, "mean_absolute_difference_as_percent_of_the_mean_size": 11.8, "mean_absolute_difference_in_changes_between_members_as_percent_of_their_mean_size": null}}}, {"quantity": "the reverse barrier, in eV", "methods_and_checks": [{"for": ["0%: a dangling bond on Si, backed by three O, with Si"], "about": "Plane-wave PAW DFT, with waves that fade out about a cutoff of 510 eV and end at 561, the one k-point (¼, ¼, ¼) and 0.01 eV of Gaussian smearing. A learned potential proposed each route, and r²SCAN and HSE06 each relaxed its ends and its elastic band, unless a member's note says otherwise. The other hybrids are single points on HSE06's path, and the other functionals on r²SCAN's. Each member has its own lowest route, so the partner atoms can differ, as well as what the series changes. A route has a start and an end. Each is this route's own local minimum, with the reactants or the products side by side, and their lowest form can lie well under it. A site alone was relaxed once from the clean stack's structure, with no search for lower forms. Against 10 measured activation energies of H₂'s reaction with dangling bonds and of the H's loss, with zero-point terms, HSE06 was 0.35 eV off on average (16% of their size). That missed our marks, but beat predicting no change between like cases. The others' mean misses were: HISS 0.36 eV (17%), r²SCAN 0.39 eV (18%). At the Si and Ge of a channel, its barriers counted from H₂ in the gas were on average 0.33 eV too low (21%), and its energies to free an H atom 0.48 eV too high (18%). Some of the measured barriers count from H₂ dissolved in the oxide, which could move that first error by 0.1 eV (6%) either way. Those are all in Si, SiGe, SiC or SiO₂, and no other material's, passivant's or step's energy was checked. On SiO₂ on Si(001) (model 3): The disorder of so small a cell leaves a built-in field of about 0.5 V/nm in the film, in HSE06, which shifts its levels with depth."}, {"for": ["25%: a dangling bond on Si, backed by three O, with Si₀.₇₅Ge₀.₂₅"], "about": "Plane-wave PAW DFT, with waves that fade out about a cutoff of 510 eV and end at 561, the one k-point (¼, ¼, ¼) and 0.01 eV of Gaussian smearing. A learned potential proposed each route, and r²SCAN and HSE06 each relaxed its ends and its elastic band, unless a member's note says otherwise. The other hybrids are single points on HSE06's path, and the other functionals on r²SCAN's. Each member has its own lowest route, so the partner atoms can differ, as well as what the series changes. A route has a start and an end. Each is this route's own local minimum, with the reactants or the products side by side, and their lowest form can lie well under it. A site alone was relaxed once from the clean stack's structure, with no search for lower forms. Against 10 measured activation energies of H₂'s reaction with dangling bonds and of the H's loss, with zero-point terms, HSE06 was 0.35 eV off on average (16% of their size). That missed our marks, but beat predicting no change between like cases. The others' mean misses were: HISS 0.36 eV (17%), r²SCAN 0.39 eV (18%). At the Si and Ge of a channel, its barriers counted from H₂ in the gas were on average 0.33 eV too low (21%), and its energies to free an H atom 0.48 eV too high (18%). Some of the measured barriers count from H₂ dissolved in the oxide, which could move that first error by 0.1 eV (6%) either way. Those are all in Si, SiGe, SiC or SiO₂, and no other material's, passivant's or step's energy was checked. On SiO₂ on strained Si₀.₇₅Ge₀.₂₅(001): The disorder of so small a cell leaves a built-in field of about 0.5 V/nm in the film, in HSE06, which shifts its levels with depth. The alloy's order has two planes of pure Si and two of half Ge in turn, which a trend with depth will follow. The three planes beside interface 2 have no Ge."}, {"for": ["50%: a dangling bond on Si, backed by three O, with Si₀.₅Ge₀.₅"], "about": "Plane-wave PAW DFT, with waves that fade out about a cutoff of 510 eV and end at 561, the one k-point (¼, ¼, ¼) and 0.01 eV of Gaussian smearing. A learned potential proposed each route, and r²SCAN and HSE06 each relaxed its ends and its elastic band, unless a member's note says otherwise. The other hybrids are single points on HSE06's path, and the other functionals on r²SCAN's. Each member has its own lowest route, so the partner atoms can differ, as well as what the series changes. A route has a start and an end. Each is this route's own local minimum, with the reactants or the products side by side, and their lowest form can lie well under it. A site alone was relaxed once from the clean stack's structure, with no search for lower forms. Against 10 measured activation energies of H₂'s reaction with dangling bonds and of the H's loss, with zero-point terms, HSE06 was 0.35 eV off on average (16% of their size). That missed our marks, but beat predicting no change between like cases. The others' mean misses were: HISS 0.36 eV (17%), r²SCAN 0.39 eV (18%). At the Si and Ge of a channel, its barriers counted from H₂ in the gas were on average 0.33 eV too low (21%), and its energies to free an H atom 0.48 eV too high (18%). Some of the measured barriers count from H₂ dissolved in the oxide, which could move that first error by 0.1 eV (6%) either way. Those are all in Si, SiGe, SiC or SiO₂, and no other material's, passivant's or step's energy was checked. On SiO₂ on strained Si₀.₅Ge₀.₅(001): The disorder of so small a cell leaves a built-in field of about 0.5 V/nm in the film, in HSE06, which shifts its levels with depth."}], "members": [{"member": "0%: a dangling bond on Si, backed by three O, with Si", "HSE06": 2.06, "HISS": 2.25, "r²SCAN": 2.07, "r²SCAN+rVV10": 2.08, "RPBE": 1.86}, {"member": "25%: a dangling bond on Si, backed by three O, with Si₀.₇₅Ge₀.₂₅", "HSE06": 2.06, "HISS": 2.25, "r²SCAN": 2.07, "r²SCAN+rVV10": 2.08, "RPBE": 1.86}, {"member": "50%: a dangling bond on Si, backed by three O, with Si₀.₅Ge₀.₅", "note": "In r²SCAN another route's end, with the products placed otherwise, lies 0.11 eV under this one's, so the barrier from there is that much higher.", "HSE06": 2.06, "HISS": 2.24, "r²SCAN": 2.07, "r²SCAN+rVV10": 2.08, "RPBE": 1.86}], "agreement": {"margin": 0.05, "all methods": {"on_each_member's_sign": {"agree": 3, "disagree": 0}, "on_each_pair's_order": {"agree": 0, "disagree": 0, "too_close_to_tell": 3}}, "HISS against HSE06": {"on_each_member's_sign": {"agree": 3, "disagree": 0}, "on_each_pair's_order": {"agree": 0, "disagree": 0, "too_close_to_tell": 3}, "mean_difference": 0.187, "mean_absolute_difference_as_percent_of_the_mean_size": 9.1, "mean_absolute_difference_in_changes_between_members_as_percent_of_their_mean_size": null}, "r²SCAN against HSE06": {"on_each_member's_sign": {"agree": 3, "disagree": 0}, "on_each_pair's_order": {"agree": 0, "disagree": 0, "too_close_to_tell": 3}, "mean_difference": 0.01, "mean_absolute_difference_as_percent_of_the_mean_size": 0.5, "mean_absolute_difference_in_changes_between_members_as_percent_of_their_mean_size": null}, "r²SCAN+rVV10 against HSE06": {"on_each_member's_sign": {"agree": 3, "disagree": 0}, "on_each_pair's_order": {"agree": 0, "disagree": 0, "too_close_to_tell": 3}, "mean_difference": 0.02, "mean_absolute_difference_as_percent_of_the_mean_size": 1.0, "mean_absolute_difference_in_changes_between_members_as_percent_of_their_mean_size": null}, "RPBE against HSE06": {"on_each_member's_sign": {"agree": 3, "disagree": 0}, "on_each_pair's_order": {"agree": 0, "disagree": 0, "too_close_to_tell": 3}, "mean_difference": -0.2, "mean_absolute_difference_as_percent_of_the_mean_size": 9.7, "mean_absolute_difference_in_changes_between_members_as_percent_of_their_mean_size": null}}}, {"quantity": "the reaction energy, in eV", "methods_and_checks": [{"for": ["0%: a dangling bond on Si, backed by three O, with Si"], "about": "Plane-wave PAW DFT, with waves that fade out about a cutoff of 510 eV and end at 561, the one k-point (¼, ¼, ¼) and 0.01 eV of Gaussian smearing. A learned potential proposed each route, and r²SCAN and HSE06 each relaxed its ends and its elastic band, unless a member's note says otherwise. The other hybrids are single points on HSE06's path, and the other functionals on r²SCAN's. Each member has its own lowest route, so the partner atoms can differ, as well as what the series changes. A route has a start and an end. Each is this route's own local minimum, with the reactants or the products side by side, and their lowest form can lie well under it. A site alone was relaxed once from the clean stack's structure, with no search for lower forms. Against 10 measured activation energies of H₂'s reaction with dangling bonds and of the H's loss, with zero-point terms, HSE06 was 0.35 eV off on average (16% of their size). That missed our marks, but beat predicting no change between like cases. The others' mean misses were: HISS 0.36 eV (17%), r²SCAN 0.39 eV (18%). At the Si and Ge of a channel, its barriers counted from H₂ in the gas were on average 0.33 eV too low (21%), and its energies to free an H atom 0.48 eV too high (18%). Some of the measured barriers count from H₂ dissolved in the oxide, which could move that first error by 0.1 eV (6%) either way. Those are all in Si, SiGe, SiC or SiO₂, and no other material's, passivant's or step's energy was checked. On SiO₂ on Si(001) (model 3): The disorder of so small a cell leaves a built-in field of about 0.5 V/nm in the film, in HSE06, which shifts its levels with depth."}, {"for": ["25%: a dangling bond on Si, backed by three O, with Si₀.₇₅Ge₀.₂₅"], "about": "Plane-wave PAW DFT, with waves that fade out about a cutoff of 510 eV and end at 561, the one k-point (¼, ¼, ¼) and 0.01 eV of Gaussian smearing. A learned potential proposed each route, and r²SCAN and HSE06 each relaxed its ends and its elastic band, unless a member's note says otherwise. The other hybrids are single points on HSE06's path, and the other functionals on r²SCAN's. Each member has its own lowest route, so the partner atoms can differ, as well as what the series changes. A route has a start and an end. Each is this route's own local minimum, with the reactants or the products side by side, and their lowest form can lie well under it. A site alone was relaxed once from the clean stack's structure, with no search for lower forms. Against 10 measured activation energies of H₂'s reaction with dangling bonds and of the H's loss, with zero-point terms, HSE06 was 0.35 eV off on average (16% of their size). That missed our marks, but beat predicting no change between like cases. The others' mean misses were: HISS 0.36 eV (17%), r²SCAN 0.39 eV (18%). At the Si and Ge of a channel, its barriers counted from H₂ in the gas were on average 0.33 eV too low (21%), and its energies to free an H atom 0.48 eV too high (18%). Some of the measured barriers count from H₂ dissolved in the oxide, which could move that first error by 0.1 eV (6%) either way. Those are all in Si, SiGe, SiC or SiO₂, and no other material's, passivant's or step's energy was checked. On SiO₂ on strained Si₀.₇₅Ge₀.₂₅(001): The disorder of so small a cell leaves a built-in field of about 0.5 V/nm in the film, in HSE06, which shifts its levels with depth. The alloy's order has two planes of pure Si and two of half Ge in turn, which a trend with depth will follow. The three planes beside interface 2 have no Ge."}, {"for": ["50%: a dangling bond on Si, backed by three O, with Si₀.₅Ge₀.₅"], "about": "Plane-wave PAW DFT, with waves that fade out about a cutoff of 510 eV and end at 561, the one k-point (¼, ¼, ¼) and 0.01 eV of Gaussian smearing. A learned potential proposed each route, and r²SCAN and HSE06 each relaxed its ends and its elastic band, unless a member's note says otherwise. The other hybrids are single points on HSE06's path, and the other functionals on r²SCAN's. Each member has its own lowest route, so the partner atoms can differ, as well as what the series changes. A route has a start and an end. Each is this route's own local minimum, with the reactants or the products side by side, and their lowest form can lie well under it. A site alone was relaxed once from the clean stack's structure, with no search for lower forms. Against 10 measured activation energies of H₂'s reaction with dangling bonds and of the H's loss, with zero-point terms, HSE06 was 0.35 eV off on average (16% of their size). That missed our marks, but beat predicting no change between like cases. The others' mean misses were: HISS 0.36 eV (17%), r²SCAN 0.39 eV (18%). At the Si and Ge of a channel, its barriers counted from H₂ in the gas were on average 0.33 eV too low (21%), and its energies to free an H atom 0.48 eV too high (18%). Some of the measured barriers count from H₂ dissolved in the oxide, which could move that first error by 0.1 eV (6%) either way. Those are all in Si, SiGe, SiC or SiO₂, and no other material's, passivant's or step's energy was checked. On SiO₂ on strained Si₀.₅Ge₀.₅(001): The disorder of so small a cell leaves a built-in field of about 0.5 V/nm in the film, in HSE06, which shifts its levels with depth."}], "members": [{"member": "0%: a dangling bond on Si, backed by three O, with Si", "HSE06": -0.39, "HISS": -0.4, "r²SCAN": -0.5, "r²SCAN+rVV10": -0.52, "RPBE": -0.38}, {"member": "25%: a dangling bond on Si, backed by three O, with Si₀.₇₅Ge₀.₂₅", "HSE06": -0.39, "HISS": -0.4, "r²SCAN": -0.5, "r²SCAN+rVV10": -0.52, "RPBE": -0.4}, {"member": "50%: a dangling bond on Si, backed by three O, with Si₀.₅Ge₀.₅", "note": "In r²SCAN another route's end, with the products placed otherwise, lies 0.11 eV under this one's, so the barrier from there is that much higher.", "HSE06": -0.39, "HISS": -0.39, "r²SCAN": -0.5, "r²SCAN+rVV10": -0.51, "RPBE": -0.39}], "agreement": {"margin": 0.05, "all methods": {"on_each_member's_sign": {"agree": 3, "disagree": 0}, "on_each_pair's_order": {"agree": 0, "disagree": 0, "too_close_to_tell": 3}}, "HISS against HSE06": {"on_each_member's_sign": {"agree": 3, "disagree": 0}, "on_each_pair's_order": {"agree": 0, "disagree": 0, "too_close_to_tell": 3}, "mean_difference": -0.00667, "mean_absolute_difference_as_percent_of_the_mean_size": 1.7, "mean_absolute_difference_in_changes_between_members_as_percent_of_their_mean_size": null}, "r²SCAN against HSE06": {"on_each_member's_sign": {"agree": 3, "disagree": 0}, "on_each_pair's_order": {"agree": 0, "disagree": 0, "too_close_to_tell": 3}, "mean_difference": -0.11, "mean_absolute_difference_as_percent_of_the_mean_size": 28.2, "mean_absolute_difference_in_changes_between_members_as_percent_of_their_mean_size": null}, "r²SCAN+rVV10 against HSE06": {"on_each_member's_sign": {"agree": 3, "disagree": 0}, "on_each_pair's_order": {"agree": 0, "disagree": 0, "too_close_to_tell": 3}, "mean_difference": -0.127, "mean_absolute_difference_as_percent_of_the_mean_size": 32.5, "mean_absolute_difference_in_changes_between_members_as_percent_of_their_mean_size": null}, "RPBE against HSE06": {"on_each_member's_sign": {"agree": 3, "disagree": 0}, "on_each_pair's_order": {"agree": 0, "disagree": 0, "too_close_to_tell": 3}, "mean_difference": 0.0, "mean_absolute_difference_as_percent_of_the_mean_size": 1.7, "mean_absolute_difference_in_changes_between_members_as_percent_of_their_mean_size": null}}}, {"quantity": "the top's height over the separated reactants, with the site neutral, any molecule in the gas and any carrier at the band edge of the material that each member names, in eV", "methods_and_checks": [{"for": ["0%: a dangling bond on Si, backed by three O, with Si"], "about": "Plane-wave PAW DFT, with waves that fade out about a cutoff of 510 eV and end at 561, the one k-point (¼, ¼, ¼) and 0.01 eV of Gaussian smearing. A learned potential proposed each route, and r²SCAN and HSE06 each relaxed its ends and its elastic band, unless a member's note says otherwise. The other hybrids are single points on HSE06's path, and the other functionals on r²SCAN's. Each member has its own lowest route, so the partner atoms can differ, as well as what the series changes. A route has a start and an end. Each is this route's own local minimum, with the reactants or the products side by side, and their lowest form can lie well under it. A site alone was relaxed once from the clean stack's structure, with no search for lower forms. Against 10 measured activation energies of H₂'s reaction with dangling bonds and of the H's loss, with zero-point terms, HSE06 was 0.35 eV off on average (16% of their size). That missed our marks, but beat predicting no change between like cases. The others' mean misses were: HISS 0.36 eV (17%), r²SCAN 0.39 eV (18%). At the Si and Ge of a channel, its barriers counted from H₂ in the gas were on average 0.33 eV too low (21%), and its energies to free an H atom 0.48 eV too high (18%). Some of the measured barriers count from H₂ dissolved in the oxide, which could move that first error by 0.1 eV (6%) either way. Those are all in Si, SiGe, SiC or SiO₂, and no other material's, passivant's or step's energy was checked. On SiO₂ on Si(001) (model 3): The disorder of so small a cell leaves a built-in field of about 0.5 V/nm in the film, in HSE06, which shifts its levels with depth."}, {"for": ["25%: a dangling bond on Si, backed by three O, with Si₀.₇₅Ge₀.₂₅"], "about": "Plane-wave PAW DFT, with waves that fade out about a cutoff of 510 eV and end at 561, the one k-point (¼, ¼, ¼) and 0.01 eV of Gaussian smearing. A learned potential proposed each route, and r²SCAN and HSE06 each relaxed its ends and its elastic band, unless a member's note says otherwise. The other hybrids are single points on HSE06's path, and the other functionals on r²SCAN's. Each member has its own lowest route, so the partner atoms can differ, as well as what the series changes. A route has a start and an end. Each is this route's own local minimum, with the reactants or the products side by side, and their lowest form can lie well under it. A site alone was relaxed once from the clean stack's structure, with no search for lower forms. Against 10 measured activation energies of H₂'s reaction with dangling bonds and of the H's loss, with zero-point terms, HSE06 was 0.35 eV off on average (16% of their size). That missed our marks, but beat predicting no change between like cases. The others' mean misses were: HISS 0.36 eV (17%), r²SCAN 0.39 eV (18%). At the Si and Ge of a channel, its barriers counted from H₂ in the gas were on average 0.33 eV too low (21%), and its energies to free an H atom 0.48 eV too high (18%). Some of the measured barriers count from H₂ dissolved in the oxide, which could move that first error by 0.1 eV (6%) either way. Those are all in Si, SiGe, SiC or SiO₂, and no other material's, passivant's or step's energy was checked. On SiO₂ on strained Si₀.₇₅Ge₀.₂₅(001): The disorder of so small a cell leaves a built-in field of about 0.5 V/nm in the film, in HSE06, which shifts its levels with depth. The alloy's order has two planes of pure Si and two of half Ge in turn, which a trend with depth will follow. The three planes beside interface 2 have no Ge."}, {"for": ["50%: a dangling bond on Si, backed by three O, with Si₀.₅Ge₀.₅"], "about": "Plane-wave PAW DFT, with waves that fade out about a cutoff of 510 eV and end at 561, the one k-point (¼, ¼, ¼) and 0.01 eV of Gaussian smearing. A learned potential proposed each route, and r²SCAN and HSE06 each relaxed its ends and its elastic band, unless a member's note says otherwise. The other hybrids are single points on HSE06's path, and the other functionals on r²SCAN's. Each member has its own lowest route, so the partner atoms can differ, as well as what the series changes. A route has a start and an end. Each is this route's own local minimum, with the reactants or the products side by side, and their lowest form can lie well under it. A site alone was relaxed once from the clean stack's structure, with no search for lower forms. Against 10 measured activation energies of H₂'s reaction with dangling bonds and of the H's loss, with zero-point terms, HSE06 was 0.35 eV off on average (16% of their size). That missed our marks, but beat predicting no change between like cases. The others' mean misses were: HISS 0.36 eV (17%), r²SCAN 0.39 eV (18%). At the Si and Ge of a channel, its barriers counted from H₂ in the gas were on average 0.33 eV too low (21%), and its energies to free an H atom 0.48 eV too high (18%). Some of the measured barriers count from H₂ dissolved in the oxide, which could move that first error by 0.1 eV (6%) either way. Those are all in Si, SiGe, SiC or SiO₂, and no other material's, passivant's or step's energy was checked. On SiO₂ on strained Si₀.₅Ge₀.₅(001): The disorder of so small a cell leaves a built-in field of about 0.5 V/nm in the film, in HSE06, which shifts its levels with depth."}], "members": [{"member": "0%: a dangling bond on Si, backed by three O, with Si", "HSE06": 1.78, "HISS": 1.91, "r²SCAN": 1.5, "r²SCAN+rVV10": 1.24, "RPBE": 1.95}, {"member": "25%: a dangling bond on Si, backed by three O, with Si₀.₇₅Ge₀.₂₅", "HSE06": 1.78, "HISS": 1.91, "r²SCAN": 1.49, "r²SCAN+rVV10": 1.23, "RPBE": 1.94}, {"member": "50%: a dangling bond on Si, backed by three O, with Si₀.₅Ge₀.₅", "note": "In r²SCAN another route's end, with the products placed otherwise, lies 0.11 eV under this one's, so the barrier from there is that much higher.", "HSE06": 1.78, "HISS": 1.91, "r²SCAN": 1.5, "r²SCAN+rVV10": 1.24, "RPBE": 1.94}], "agreement": {"margin": 0.05, "all methods": {"on_each_member's_sign": {"agree": 3, "disagree": 0}, "on_each_pair's_order": {"agree": 0, "disagree": 0, "too_close_to_tell": 3}}, "HISS against HSE06": {"on_each_member's_sign": {"agree": 3, "disagree": 0}, "on_each_pair's_order": {"agree": 0, "disagree": 0, "too_close_to_tell": 3}, "mean_difference": 0.13, "mean_absolute_difference_as_percent_of_the_mean_size": 7.3, "mean_absolute_difference_in_changes_between_members_as_percent_of_their_mean_size": null}, "r²SCAN against HSE06": {"on_each_member's_sign": {"agree": 3, "disagree": 0}, "on_each_pair's_order": {"agree": 0, "disagree": 0, "too_close_to_tell": 3}, "mean_difference": -0.283, "mean_absolute_difference_as_percent_of_the_mean_size": 15.9, "mean_absolute_difference_in_changes_between_members_as_percent_of_their_mean_size": null}, "r²SCAN+rVV10 against HSE06": {"on_each_member's_sign": {"agree": 3, "disagree": 0}, "on_each_pair's_order": {"agree": 0, "disagree": 0, "too_close_to_tell": 3}, "mean_difference": -0.543, "mean_absolute_difference_as_percent_of_the_mean_size": 30.5, "mean_absolute_difference_in_changes_between_members_as_percent_of_their_mean_size": null}, "RPBE against HSE06": {"on_each_member's_sign": {"agree": 3, "disagree": 0}, "on_each_pair's_order": {"agree": 0, "disagree": 0, "too_close_to_tell": 3}, "mean_difference": 0.163, "mean_absolute_difference_as_percent_of_the_mean_size": 9.2, "mean_absolute_difference_in_changes_between_members_as_percent_of_their_mean_size": null}}}, {"quantity": "the reaction energy between the separated reactants and products, in eV", "methods_and_checks": [{"for": ["0%: a dangling bond on Si, backed by three O, with Si"], "about": "Plane-wave PAW DFT, with waves that fade out about a cutoff of 510 eV and end at 561, the one k-point (¼, ¼, ¼) and 0.01 eV of Gaussian smearing. A learned potential proposed each route, and r²SCAN and HSE06 each relaxed its ends and its elastic band, unless a member's note says otherwise. The other hybrids are single points on HSE06's path, and the other functionals on r²SCAN's. Each member has its own lowest route, so the partner atoms can differ, as well as what the series changes. A route has a start and an end. Each is this route's own local minimum, with the reactants or the products side by side, and their lowest form can lie well under it. A site alone was relaxed once from the clean stack's structure, with no search for lower forms. Against 10 measured activation energies of H₂'s reaction with dangling bonds and of the H's loss, with zero-point terms, HSE06 was 0.35 eV off on average (16% of their size). That missed our marks, but beat predicting no change between like cases. The others' mean misses were: HISS 0.36 eV (17%), r²SCAN 0.39 eV (18%). At the Si and Ge of a channel, its barriers counted from H₂ in the gas were on average 0.33 eV too low (21%), and its energies to free an H atom 0.48 eV too high (18%). Some of the measured barriers count from H₂ dissolved in the oxide, which could move that first error by 0.1 eV (6%) either way. Those are all in Si, SiGe, SiC or SiO₂, and no other material's, passivant's or step's energy was checked. On SiO₂ on Si(001) (model 3): The disorder of so small a cell leaves a built-in field of about 0.5 V/nm in the film, in HSE06, which shifts its levels with depth."}, {"for": ["25%: a dangling bond on Si, backed by three O, with Si₀.₇₅Ge₀.₂₅"], "about": "Plane-wave PAW DFT, with waves that fade out about a cutoff of 510 eV and end at 561, the one k-point (¼, ¼, ¼) and 0.01 eV of Gaussian smearing. A learned potential proposed each route, and r²SCAN and HSE06 each relaxed its ends and its elastic band, unless a member's note says otherwise. The other hybrids are single points on HSE06's path, and the other functionals on r²SCAN's. Each member has its own lowest route, so the partner atoms can differ, as well as what the series changes. A route has a start and an end. Each is this route's own local minimum, with the reactants or the products side by side, and their lowest form can lie well under it. A site alone was relaxed once from the clean stack's structure, with no search for lower forms. Against 10 measured activation energies of H₂'s reaction with dangling bonds and of the H's loss, with zero-point terms, HSE06 was 0.35 eV off on average (16% of their size). That missed our marks, but beat predicting no change between like cases. The others' mean misses were: HISS 0.36 eV (17%), r²SCAN 0.39 eV (18%). At the Si and Ge of a channel, its barriers counted from H₂ in the gas were on average 0.33 eV too low (21%), and its energies to free an H atom 0.48 eV too high (18%). Some of the measured barriers count from H₂ dissolved in the oxide, which could move that first error by 0.1 eV (6%) either way. Those are all in Si, SiGe, SiC or SiO₂, and no other material's, passivant's or step's energy was checked. On SiO₂ on strained Si₀.₇₅Ge₀.₂₅(001): The disorder of so small a cell leaves a built-in field of about 0.5 V/nm in the film, in HSE06, which shifts its levels with depth. The alloy's order has two planes of pure Si and two of half Ge in turn, which a trend with depth will follow. The three planes beside interface 2 have no Ge."}, {"for": ["50%: a dangling bond on Si, backed by three O, with Si₀.₅Ge₀.₅"], "about": "Plane-wave PAW DFT, with waves that fade out about a cutoff of 510 eV and end at 561, the one k-point (¼, ¼, ¼) and 0.01 eV of Gaussian smearing. A learned potential proposed each route, and r²SCAN and HSE06 each relaxed its ends and its elastic band, unless a member's note says otherwise. The other hybrids are single points on HSE06's path, and the other functionals on r²SCAN's. Each member has its own lowest route, so the partner atoms can differ, as well as what the series changes. A route has a start and an end. Each is this route's own local minimum, with the reactants or the products side by side, and their lowest form can lie well under it. A site alone was relaxed once from the clean stack's structure, with no search for lower forms. Against 10 measured activation energies of H₂'s reaction with dangling bonds and of the H's loss, with zero-point terms, HSE06 was 0.35 eV off on average (16% of their size). That missed our marks, but beat predicting no change between like cases. The others' mean misses were: HISS 0.36 eV (17%), r²SCAN 0.39 eV (18%). At the Si and Ge of a channel, its barriers counted from H₂ in the gas were on average 0.33 eV too low (21%), and its energies to free an H atom 0.48 eV too high (18%). Some of the measured barriers count from H₂ dissolved in the oxide, which could move that first error by 0.1 eV (6%) either way. Those are all in Si, SiGe, SiC or SiO₂, and no other material's, passivant's or step's energy was checked. On SiO₂ on strained Si₀.₅Ge₀.₅(001): The disorder of so small a cell leaves a built-in field of about 0.5 V/nm in the film, in HSE06, which shifts its levels with depth."}], "members": [{"member": "0%: a dangling bond on Si, backed by three O, with Si", "HSE06": -0.67, "HISS": -0.68, "r²SCAN": -0.87, "r²SCAN+rVV10": -1.03, "RPBE": -0.56}, {"member": "25%: a dangling bond on Si, backed by three O, with Si₀.₇₅Ge₀.₂₅", "HSE06": -0.67, "HISS": -0.68, "r²SCAN": -0.87, "r²SCAN+rVV10": -1.04, "RPBE": -0.56}, {"member": "50%: a dangling bond on Si, backed by three O, with Si₀.₅Ge₀.₅", "note": "In r²SCAN another route's end, with the products placed otherwise, lies 0.11 eV under this one's, so the barrier from there is that much higher.", "HSE06": -0.67, "HISS": -0.68, "r²SCAN": -0.87, "r²SCAN+rVV10": -1.03, "RPBE": -0.56}], "agreement": {"margin": 0.05, "all methods": {"on_each_member's_sign": {"agree": 3, "disagree": 0}, "on_each_pair's_order": {"agree": 0, "disagree": 0, "too_close_to_tell": 3}}, "HISS against HSE06": {"on_each_member's_sign": {"agree": 3, "disagree": 0}, "on_each_pair's_order": {"agree": 0, "disagree": 0, "too_close_to_tell": 3}, "mean_difference": -0.01, "mean_absolute_difference_as_percent_of_the_mean_size": 1.5, "mean_absolute_difference_in_changes_between_members_as_percent_of_their_mean_size": null}, "r²SCAN against HSE06": {"on_each_member's_sign": {"agree": 3, "disagree": 0}, "on_each_pair's_order": {"agree": 0, "disagree": 0, "too_close_to_tell": 3}, "mean_difference": -0.2, "mean_absolute_difference_as_percent_of_the_mean_size": 29.9, "mean_absolute_difference_in_changes_between_members_as_percent_of_their_mean_size": null}, "r²SCAN+rVV10 against HSE06": {"on_each_member's_sign": {"agree": 3, "disagree": 0}, "on_each_pair's_order": {"agree": 0, "disagree": 0, "too_close_to_tell": 3}, "mean_difference": -0.363, "mean_absolute_difference_as_percent_of_the_mean_size": 54.2, "mean_absolute_difference_in_changes_between_members_as_percent_of_their_mean_size": null}, "RPBE against HSE06": {"on_each_member's_sign": {"agree": 3, "disagree": 0}, "on_each_pair's_order": {"agree": 0, "disagree": 0, "too_close_to_tell": 3}, "mean_difference": 0.11, "mean_absolute_difference_as_percent_of_the_mean_size": 16.4, "mean_absolute_difference_in_changes_between_members_as_percent_of_their_mean_size": null}}}]}